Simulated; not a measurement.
{"formula": "BaLa3Mg4", "space_group": "Pmmm", "property": "phonon-limited electrical resistivity", "method": {"name": "An attempt at harmonic phonons and their coupling to the electrons by linear response in r²SCAN, without spin–orbit coupling, and then at the Boltzmann equation, whose result our own script scales to the converged plasma energy", "program": "dft", "known_error": "In our tests, several metals that have been made had an imaginary phonon in PBEsol, and of the 48 that didn't, three had one in r²SCAN."}, "notes": ["Ba and Mg are ordered here on sites with like surroundings, over which a real sample may mix them at random. The resistivity is the ordered model's. Scattering by disorder is left out, and can far outweigh the phonons', so the disordered alloy's may be many times higher.", "The DFT code relaxed the crystal again in r²SCAN, where its volume is the same. Linear response gave its harmonic phonons and their coupling to the electrons, on a mesh that stands for a supercell 12 Å wide. The electrons' smearing of 0.4 eV, with which the phonons were calculated, can hide a weak charge-density wave. For the sums over the Fermi surface, the phonons and their coupling were interpolated onto a much denser mesh."], "caution": "Some of these results are doubtful; see the notes after them.", "structure": {"cell": {"a": 4.049, "b": 5.759, "c": 11.547}, "sites": [["Ba", "1a", 0, 0, 0], ["La", "1c", 0, 0, 0.5], ["La", "2r", 0, 0.5, 0.2557], ["Mg", "1f", 0.5, 0.5, 0], ["Mg", "1h", 0.5, 0.5, 0.5], ["Mg", "2s", 0.5, 0, 0.2641]], "relaxed_in": "r²SCAN", "starting_structure": "a calculated one from the Alexandria database"}, "values": {"resistivity_300K_microohm_cm": null}, "ground_state": {"method": "r²SCAN", "program": "dft", "energy_above_hull_meV_per_atom": 45, "magnetic_order": "none"}, "notes_on_the_results": {"notes": ["No value is given. Its phonons are real at the calculated wavevectors but come out imaginary between them, as they do in a crystal that is nearly unstable, or on a mesh that is too coarse. One such is 0.2i meV, which may be a real instability or the interpolation's fault. There were 4 runs, in which the phonons' mesh, the k-points and the Fermi surface's mesh stood for supercells of the following widths. At 12, 35 and 92 Å, the softest phonons depended much on their interpolation, and λ was 0.56. At 14, 28 and 113 Å, a calculated phonon was imaginary, at 0.7i meV. At 14, 42 and 113 Å, some phonons came out imaginary between the calculated wavevectors. At 17, 50 and 101 Å, the same happened. No larger mesh was tried, by our limits on a calculation's memory and time. The last run that gave numbers is the one at 12, 35 and 92 Å.", "The run's numbers follow all the same. They may be far off.", "By the Boltzmann equation, phonons give a perfect crystal 99.0 μΩ cm at 300 K, as the inverse of its mean conductivity. It is 113 along a, 77.7 along b and 117 along c.", "Carriers, in r²SCAN: a plasma energy of 2.72 eV, 0.89 states per eV per atom at the Fermi level, and a root mean square speed of 0.33 × 10⁶ m/s. The plasma energy is a root mean square over directions. It is 2.51 along a, 3.08 along b and 2.55 along c. The density of states is averaged over much less than 0.1 eV, and a mean over that range differs from it.", "Scattering: λ = 0.56, and λ_tr = 0.60 with each collision counted by how much it turns the current. Half of λ_tr comes from phonons under 7.6 meV. The lifetime, by Drude's formula, is 6.66 fs.", "In μΩ cm, the resistivity is 1207 λ_tr over the square of the plasma energy in eV, times 0.98 for how fully 300 K excites the phonons, and times 1.04 for the rest: the current favours the states that scatter least, and the bands change within kT of the Fermi level. With only the temperature and the phonons' excitation changed, as in Ziman's formula, it rises by 0.344% per K at 300 K, and falls to 21.0 μΩ cm at 77 K, where that formula errs high. Half of the resistivity at 77 K comes from phonons under 6.7 meV.", "The mean free path, weighted by the current, is 2.74 nm. That is so short that a real crystal's resistivity would begin to saturate, below this value. A square wire 8 nm wide along b, the best of three directions at right angles, would have 97.9 μΩ cm, if its walls scatter every electron diffusely. Wires in other directions may differ: in our two tests on cubic metals, they gave up to 7% more in NiAl, and about twice as much in ReO₃.", "By Drude's formula, the resistivity is scaled from the plasma energy on the Fermi surface's mesh to the converged one. The mean free path isn't scaled, and its change with the mesh isn't given. With an eighth of the points on the mesh for the Fermi surface, the resistivity comes out 7% higher, and changes by up to 7% along single directions, and the wire's differs by 5%. That is usually mostly the coarser mesh's own error, and no error bar. The full mesh's density of states is within 3% of the converged one. These numbers are from the run at 12, 35 and 92 Å. At q = (0, 0, 0.5), q = (0, 0.5, 0.5) and q = (0.5, 0.5, 0.5) in the reciprocal axes of the cell that is given, where a distortion would double the primitive cell, the phonons are merely interpolated, so an instability there could be missed. Plainly interpolated, some phonons would be imaginary, and only their correction on a finer mesh of k-points makes them real, so λ is rougher than usual."]}, "run_times": {"this_property": ["r²SCAN single point, 2 runs (8 atoms): 12 s (32 k-points) and 32 s (324 k-points) on 4 vCPUs (Intel Xeon).", "r²SCAN relaxation (8 atoms, 140 k-points, 2 steps): 7 s on 16 vCPUs (Intel Xeon).", "r²SCAN DFPT electron–phonon coupling with its ground state, Boltzmann resistivity and Eliashberg equations (8 atoms, 162 k-points, 6-point q-mesh, 3,072-point fine k- and q-mesh): 25 min on 60 vCPUs (Intel Xeon).", "r²SCAN DFPT electron–phonon coupling with its ground state, Boltzmann resistivity and Eliashberg equations, completed despite an imaginary phonon, 3 runs (8 atoms): from 36 min (486 k-points, 18-point q-mesh, 3,888-point fine k- and q-mesh) to 41 min (216 k-points, 8-point q-mesh, 4,096-point fine k- and q-mesh) on 60 vCPUs (Intel Xeon), summing to 2.0 h.", "Together these used 143 vCPU-hours."]}}